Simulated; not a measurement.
{"formula": "Ca5CuO6", "space_group": "C2/m", "property": "effective masses", "method": {"name": "r²SCAN without spin–orbit coupling or phonons, as the bare bands' conductivity masses, averaged over each edge's carriers at 300 K", "program": "The DFT code and BoltzTraP2 26.3.1", "known_error": "We have no test on magnets or on bands as narrow as its electrons' and holes', whose masses depend strongly on the functional, and whose real carriers often hop as small polarons."}, "notes": ["A carrier's mass is the harmonic mean over directions.", "The distance to the next band is the least at one k-point, among the states within 0.1 eV of the edge.", "The moments are held in their order, which a real crystal may have lost at 300 K. Another order, even of nearly the same energy, can halve or double a heavy mass.", "Values are capped at 50 mₑ. A heavier mass is only rough, and the interpolation's noise can make it far too light.", "The remaining notes are on the crystal's structure and ground state.", "r²SCAN can choose the wrong magnetic order, or give one to a crystal that really has none."], "caution": "Some of these results are doubtful; see the notes after them.", "structure": {"cell": {"a": 5.713, "b": 10.109, "c": 5.704, "beta": 107.64}, "sites": [["Ca", "2a", 0, 0, 0], ["Ca", "4g", 0, 0.3359, 0], ["Ca", "4h", 0, 0.1698, 0.5], ["Cu", "2d", 0, 0.5, 0.5], ["O", "4i", 0.2747, 0, 0.7223], ["O", "8j", 0.2428, 0.1662, 0.2427]], "relaxed_in": "r²SCAN", "starting_structure": "a calculated one from the Alexandria database"}, "values": {"electron_mass_mₑ": 44, "electron_masses_by_direction_mₑ": {"at 6° from a": 31, "at 6° from the normal to the ab plane": "over 50", "along b": "over 50"}, "electron_density_of_states_mass_mₑ": 16, "effective_density_of_conduction_states_at_300_K_per_cm3": 1.6e+21, "distance_to_the_next_conduction_band_of_its_spin_eV": 2.92, "hole_mass_mₑ": 11, "hole_masses_by_direction_mₑ": {"at 14° from the normal to the ab plane": 7.0, "along b": 8.7, "at 14° from a": "over 50"}, "hole_density_of_states_mass_mₑ": 11, "effective_density_of_valence_states_at_300_K_per_cm3": 9.7e+20, "distance_to_the_next_valence_band_of_its_spin_eV": 0.43}, "ground_state": {"method": "r²SCAN", "program": "dft", "energy_above_hull_meV_per_atom": 94, "magnetic_order": "antiferromagnetic", "kind_of_order_is_decided_in_this_method": false}, "notes_on_the_results": {"notes": ["Electrons: 31.4 mₑ at 6° from a, 52 at 6° from the normal to the ab plane and 60 along b, with a harmonic mean of 44.4. Their density-of-states mass, with all bands and valleys, is 15.7 mₑ. At the edge's own wavevector, the next band of its spin lies 3.49 eV higher. Among the states within 0.1 eV of the edge, that vertical distance falls to about 2.92 eV.", "Holes: 7.04 mₑ at 14° from the normal to the ab plane, 8.65 along b and 280 at 14° from a, with a harmonic mean of 11.5. Their density-of-states mass, with all bands and valleys, is 11.4 mₑ. At the edge's own wavevector, the next band of its spin lies 0.43 eV lower. Among the states within 0.1 eV of the edge, that vertical distance is no smaller.", "The gap of these bands, 0.90 eV, is well under HSE06's, 3.01, but HSE06 can overstate the gaps of such compounds, so either may be the nearer.", "The magnetic cell is twice as large as the crystal's primitive cell. That folds the bands, so the next band can be the same one, brought from another wavevector.", "The remaining notes are on the crystal's structure and ground state.", "The magnetic order is undecided, since the lowest states are too close to rank with confidence.", "The gap depends on the order: in r²SCAN and on the same k-points, another state, with a net moment of 1.0 μB per formula unit, has a gap that is 0.10 eV narrower.", "Without a U, the gap in r²SCAN of a compound with moments on an open d shell can be several times too narrow."]}, "run_times": {"this_property": ["r²SCAN single point with band energies, 4 runs (24 atoms, 147 k-points, spin-polarised): from 33 s (bands at 55 k-points) to 78 s (bands at 320 k-points) on 16 vCPUs (AMD EPYC), summing to 3.9 min.", "BoltzTraP2, band interpolation and Boltzmann transport (24 atoms, 6 bands, 250 irreducible k-points): 4 s on 4 vCPUs (AMD EPYC).", "Together these used 62 vCPU-minutes."]}}